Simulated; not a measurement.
{"formula": "Ca3MgTe4", "space_group": "Cmmm", "property": "orbital make-up of the electronic states", "method": {"name": "r²SCAN+rVV10, with Löwdin's projections of the states", "program": "our DFT code", "known_error": "In our tests on 61 crystals, our DFT code and VASP agreed within 0.05 eV on a centre and 1 point on a share nine times in ten, but another choice of orbitals often changes a share by 10 to 60% of itself, and typically moves a centre by 0.1 eV, or by 0.3 for an early metal's d and 0.7 for a metal's p."}, "notes": ["Our DFT code projects the states on free atoms' orbitals, made orthogonal by Löwdin's method, and our own script averages over energy, so counts and shares are approximate.", "A shell's centre is the mean energy of the middle 80% of its filled states, over all its element's atoms, and its marks are the means around their 10% and 90% points. Its count includes its share of the bonds, so a formally empty shell has one too.", "Energies are from the valence-band top, and states are counted down to −17 eV. A shell may have gaps between its marks, so its centre is a mean and needn't be a level. Weight in a distant band can pull a mark far out, and the centre too.", "The shares of the highest filled and the lowest empty state are means over any states that are degenerate with them. Those within 0.3 eV can differ, since a flatter band nearby can outweigh that state.", "The rest of the states lies in shells that aren't named, such as most elements' outer s, or in no orbital, as between the atoms. Most metals' empty p shells aren't projected on, so their neighbours' counts and shares take in part of that weight.", "The empty d shell of Ca is projected on for the shares, and not for the counts.", "The d shell of Ca is wide enough to take in part of the neighbours' states, so its weight in the filled states can be too high.", "These states are calculated without spin–orbit coupling, which would split Te 5p.", "The remaining notes are on the crystal's structure and ground state.", "The gap in r²SCAN+rVV10 is typically 20 to 30% too narrow, by our tests.", "With spin–orbit coupling a gap in r²SCAN+rVV10 is usually too narrow, so it needn't be nearer the real one than the gap without."], "values": {"filled_shells": {"Te 5s": {"electrons_per_atom": 1.8, "centre_eV": -10.22, "lower_mark_eV": -10.6, "upper_mark_eV": -9.8}, "Te 5p": {"electrons_per_atom": 5.4, "centre_eV": -1.77, "lower_mark_eV": -3.2, "upper_mark_eV": -0.8}}, "shares_within_0.3_eV_of_the_valence_band_top_percent": {"Te 5p": 94, "Ca 3d": 4, "the rest": 1}, "shares_within_0.3_eV_of_the_conduction_band_bottom_percent": {"Ca 3d": 72, "Te 5p": 2, "Te 5s": 1, "the rest": 25}, "shares_of_the_highest_filled_state_percent": {"Te 5p": 99, "the rest": 1}, "shares_of_the_lowest_empty_state_percent": {"Ca 3d": 87, "Te 5p": 1, "the rest": 12}}, "structure": {"cell": {"a": 8.832, "b": 12.506, "c": 4.417}, "sites": [["Ca", "2a", 0, 0, 0], ["Ca", "4f", 0.25, 0.25, 0.5], ["Mg", "2b", 0.5, 0, 0], ["Te", "4h", 0.2632, 0, 0.5], ["Te", "4i", 0, 0.2558, 0]], "relaxed_in": "r²SCAN+rVV10", "starting_structure": "a calculated one, made by putting other elements into a structure from the Materials Project or the Crystallography Open Database and relaxing it with the learned potential PET-OMat"}, "ground_state": {"method": "r²SCAN+rVV10", "program": "our DFT code", "energy_above_hull_meV_per_atom": 30, "magnetic_order": "none"}, "run_times": {"this_property": ["Our DFT code, r²SCAN+rVV10 single point with density of states, 2 runs (8 atoms, 96 k-points, 832-point k-mesh for the density of states): 15 to 18 s each on 16 vCPUs (AMD EPYC).", "Of these, the runs added for the analysis of the shells (methods run: r²SCAN+rVV10) used 4.0 vCPU-minutes.", "Of these, the runs added for the analysis of the band edges (methods run: r²SCAN+rVV10) used 4.8 vCPU-minutes.", "A calculation may also rest on runs that weren't added for it."]}}